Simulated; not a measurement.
{"formula": "Sc4FeSb", "space_group": "C2/c", "property": "Mössbauer parameters", "of": {"nucleus": "121Sb"}, "method": {"name": "r²SCAN", "program": "dft", "known_error": "These runs use the DFT code's usual PAW data, as the ground state did."}, "notes": ["The parameters are for atoms at rest. Velocities are for the γ ray of 37.13 keV. The coupling is eQVzz, for the ground level's tabulated quadrupole moment Q of −543 mb (Stone, IAEA, INDC(NDS)-0833, 2021).", "The hyperfine field rests on the calculated magnetic order, leaves out its orbital and dipolar parts, and isn't given as a value. At Sb in Pd₂MnSb it was 15% too large (Phys. Rev. C 13, OSTI 7362589).", "Spin–orbit coupling is left out, which can move the gradients at and beside Sb. In our tests it moved some heavy elements' by next to nothing, and Bi's in Bi₂Se₃ by over half.", "The gradients are those of the magnetic state, whose order, uneven filling of the orbitals or slight distortion can give a site a gradient or an asymmetry that the structure's symmetry forbids.", "The remaining notes are on the crystal's structure and ground state.", "r²SCAN puts the magnetic metals Cr, Fe and Co too low in energy beside many of their compounds, so one that has been made can seem unstable, most of all where that element is among its competing phases.", "r²SCAN can give a metal moments that are too large, or that the real one lacks, and can choose the wrong order."], "values": {"sites": {"Sb": {"isomer_shift_mm_per_s": 1.58, "quadrupole_coupling_mm_per_s": -5.05, "Vzz_1e21_V_per_m2": 11.5, "asymmetry": 0.29, "Vzz_axis": "at 66° to its shortest bond (to Sc)", "contact_hyperfine_field_T": null}}}, "structure": {"cell": {"a": 8.254, "b": 12.534, "c": 5.522, "beta": 112.66}, "sites": [["Sc", "8f", 0.1082, 0.1699, 0.0658], ["Sc", "8f", 0.2201, 0.4267, 0.3508], ["Fe", "4e", 0, -0.0001, 0.25], ["Sb", "4e", 0, 0.627, 0.25]], "relaxed_in": "r²SCAN", "starting_structure": "a calculated one from the Alexandria database"}, "ground_state": {"method": "r²SCAN", "program": "dft", "energy_above_hull_meV_per_atom": 80, "magnetic_order": "ferrimagnetic"}, "notes_on_the_results": {"notes": ["At Sb the calculation gives a contact hyperfine field of +7.0 T, counted as positive along the crystal's net spin moment.", "By Löwdin's projections in the DFT code, Sb's valence shell holds 1.60 s and 4.15 p electrons, of which the p orbital along the axis of Vzz holds 1.36 electrons, and the two across it 1.39 each on average. These counts move charge from anions to cations, so they compare only between sites with like neighbours, and to about 0.03 electron. In our tests an imbalance of under 0.2 electron followed the gradient poorly. In a few test crystals an s electron was worth about −19 mm/s of shift, and a p electron +1.", "The isomer shift is against InSb, from the density at the nucleus by a straight line that is fitted to the measured shifts of 16 sites. How well it ranks similar crystals hasn't been tested."]}, "run_times": {"this_property": ["r²SCAN single point with electric field gradients (12 atoms, 768 k-points, spin-polarised): 2.9 min on 16 vCPUs (Intel Xeon).", "r²SCAN single point with electric field gradients on a coarser k-mesh as a check (12 atoms, 320 k-points, spin-polarised): 2.1 min on 16 vCPUs (Intel Xeon).", "r²SCAN single point (12 atoms, 320 k-points, spin-polarised): 69 s on 16 vCPUs (AMD EPYC).", "Together these used 98 vCPU-minutes."]}}